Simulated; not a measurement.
{"formula": "AgGe2O2(AsO4)", "space_group": "C2/c", "property": "orbital make-up of the electronic states", "method": {"name": "r²SCAN, with Löwdin's projections of the states", "program": "our DFT code", "known_error": "In our tests on 61 crystals, our DFT code and VASP agreed within 0.05 eV on a centre and 1 point on a share nine times in ten, but another choice of orbitals often changes a share by 10 to 60% of itself, and typically moves a centre by 0.1 eV, or by 0.3 for an early metal's d and 0.7 for a metal's p."}, "notes": ["Our DFT code projects the states on free atoms' orbitals, made orthogonal by Löwdin's method, and our own script averages over energy, so counts and shares are approximate.", "A shell's centre is the mean energy of the middle 80% of its filled states, over all its element's atoms, and its marks are the means around their 10% and 90% points. Its count includes its share of the bonds, so a formally empty shell has one too.", "What a shell has below the lowest energy that is counted, as in the 2s bands of N, O and F, is left out, so its count can be short.", "Energies are from the valence-band top, and states are counted down to −12 eV, or −17 for Ge 4s and As 4s. A shell may have gaps between its marks, so its centre is a mean and needn't be a level. Weight in a distant band can pull a mark far out, and the centre too.", "The shares of the highest filled and the lowest empty state are means over any states that are degenerate with them. Those within 0.3 eV can differ, since a flatter band nearby can outweigh that state.", "The rest of the states lies in shells that aren't named, such as most elements' outer s, or in no orbital, as between the atoms. Most metals' empty p shells aren't projected on, so their neighbours' counts and shares take in part of that weight.", "The remaining notes are on the crystal's structure and ground state.", "r²SCAN puts Cu's and Ag's filled d levels too high, so such a compound's gap is typically 0.8 to 1.5 eV too narrow, and can close."], "structure": {"cell": {"a": 10.476, "b": 9.503, "c": 5.582, "beta": 105.83}, "sites": [["Ag", "4e", 0, 0.0803, 0.25], ["Ge", "8f", 0.2265, 0.3995, 0.2216], ["As", "4e", 0, 0.717, 0.25], ["O", "8f", 0.1029, 0.1488, 0.6637], ["O", "8f", 0.1232, 0.2603, 0.103], ["O", "8f", 0.1986, 0.4625, 0.5013]], "relaxed_in": "r²SCAN", "starting_structure": "a calculated one from the Alexandria database"}, "values": {"filled_shells": {"Ag 4d": {"electrons_per_atom": 9.9, "centre_eV": -1.43, "lower_mark_eV": -3.5, "upper_mark_eV": -0.4}, "Ge 4s": {"electrons_per_atom": 0.5, "centre_eV": -8.93, "lower_mark_eV": -11.2, "upper_mark_eV": -5.4}, "Ge 4p": {"electrons_per_atom": 1.0, "centre_eV": -5.66, "lower_mark_eV": -8.2, "upper_mark_eV": -3.0}, "As 4s": {"electrons_per_atom": 1.5, "centre_eV": -7.71, "lower_mark_eV": -11.4, "upper_mark_eV": -0.8}, "As 4p": {"electrons_per_atom": 1.6, "centre_eV": -4.79, "lower_mark_eV": -7.2, "upper_mark_eV": -0.9}, "O 2p": {"electrons_per_atom": 5.0, "centre_eV": -4.0, "lower_mark_eV": -7.8, "upper_mark_eV": -1.5}}, "shares_within_0.3_eV_of_the_valence_band_top_percent": {"Ag 4d": 61, "O 2p": 33, "As 4p": 2, "As 4s": 1, "Ge 4p": 1, "the rest": 3}, "shares_within_0.3_eV_of_the_conduction_band_bottom_percent": {"Ge 4s": 29, "O 2p": 19, "As 4p": 15, "Ge 4p": 3, "As 4s": 1, "the rest": 33}, "shares_of_the_highest_filled_state_percent": {"Ag 4d": 56, "O 2p": 36, "As 4p": 3, "As 4s": 2, "the rest": 3}, "shares_of_the_lowest_empty_state_percent": {"Ge 4s": 30, "O 2p": 19, "As 4p": 11, "As 4s": 2, "the rest": 37}}, "ground_state": {"method": "r²SCAN", "program": "our DFT code", "energy_above_hull_meV_per_atom": 129, "magnetic_order": "none"}, "run_times": {"this_property": ["Our DFT code, r²SCAN single point with density of states (20 atoms, 80 k-points, 704-point k-mesh for the density of states): 36 s on 16 vCPUs (AMD EPYC)."]}}